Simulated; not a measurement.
{"formula": "Ti2Al", "space_group": "P6_3/mmc", "property": "optical response and colour of a metal", "method": {"name": "r²SCAN", "program": "dft", "known_error": "In our tests on 21 metals, its reflectance near 633 nm missed the measured one by 4 percentage points in the median, but by 19 to 28 in copper, TiN and AuAl₂, and in an earlier test by 38 in VN."}, "notes": ["The spectrum is that of independent particles, without local fields or spin–orbit coupling. The free electrons' damping isn't calculated, but taken as 0.1 eV. The transitions between bands are smeared by 0.1 eV, and their lifetimes, which would smooth peaks and dips, are left out.", "A reflectance is a flat surface's at normal incidence, and the colour is that of its mirror reflection in daylight. They and ε are means over polarisations. The film is free-standing and has that mean ε, and the sunlight is AM1.5G. The sphere is far smaller than the wavelength, and a value for a range is a mean over photon energy.", "The lowest plasmon is taken as the first energy at which ε₁ rises through zero with an ε₂ under 2, or under 5 if that zero is sharp. The strongest peak of energy loss can lie far higher. Over 8 eV ε₁ often grazes zero, so the plasmon can be many eV wide, and another zero could have counted. Its energy hasn't been tested against measurement."], "values": {"unscreened_plasma_energy_of_free_electrons_eV": 3.2, "least_unscreened_plasma_energy_over_polarisations_eV": 2.86, "polarisation_of_plasmon_and_onset": "along c", "lowest_plasmon_eV": 16.55, "interband_onset_eV": null, "reflectance_percent": {"450 nm": 54, "550 nm": 52, "633 nm": 54, "650 nm": 53}, "permittivity_at_633_nm": {"ε1": 4.7, "ε2": 24}, "interband_ε2": {"0.5 eV": 26, "0.75 eV": 22, "1 eV": 28, "1.25 eV": 28, "1.5 eV": 24, "2 eV": 24, "3 eV": 17, "5 eV": 4.9}, "colour_CIELAB": {"L*": 78, "a*": 2, "b*": -1, "C*": 2}, "sunlight_absorbed_by_an_opaque_piece_percent": 46, "daylight_through_a_10_nm_film_percent": 21, "width_of_hyperbolic_range_eV": 0.0, "absorption_of_a_small_sphere_in_water_um2_per_um3": {"400 to 700 nm": 12, "700 to 1350 nm": 4.6}, "mean_interband_ε2_from_800_to_2500_nm": 25}, "structure": {"cell": {"a": 4.543, "c": 5.524}, "sites": [["Ti", "2a", 0, 0, 0], ["Ti", "2c", "1/3", "2/3", 0.25], ["Al", "2d", "1/3", "2/3", 0.75]], "relaxed_in": "r²SCAN", "starting_structure": "a calculated one, made by putting other elements into a structure from the Materials Project or the Crystallography Open Database and relaxing it with the learned potential PET-OMat"}, "ground_state": {"method": "r²SCAN", "program": "dft", "energy_above_hull_meV_per_atom": 5, "magnetic_order": "none"}, "notes_on_the_results": {"notes": ["The free electrons' plasma energy is 3.20 eV (2.9 across c and 3.8 along c). The plasmon is given for light polarised along c, where the crystal conducts best. That polarisation's ε₁ first rises through zero at 0.76 eV, but with an ε₂ of 11 that is too damped to count as a plasmon. The lowest zero that is sharp, or has little loss, is the plasmon at 16.55 eV.", "Up to 8 eV, the mean ε₂ of the transitions between bands has local peaks of 29 at 1.1 eV and 9.3 at 7.6 eV. For light polarised along c, the ε₂ of the transitions between bands is already over 1 at 0.3 eV, the lowest energy that is looked at, so no onset is given. A clear window, in which it stays under 1 just above the plasmon, is looked for only where the plasmon lies under 5 eV.", "At 633 nm, by axis, ε is 2.8 + 27i across c and 8.5 + 18i along c. Depending on the polarisation, it reflects 57% across c and 47% along c, a contrast of 10 points.", "Between 0.5 and 5 eV, a small sphere of it in water absorbs with its most prominent peak at 4.88 eV, where its cross-section for each volume is 91 μm² per μm³ and ε is −1.4 + 4.7i for the polarisation that absorbs most. The sphere's plasmon needs ε₁ near −3.5 and a small ε₂.", "From 5.04 eV to 5.87 eV, ε₁ is negative for one polarisation and positive for another, and that is the widest of several such stretches. But to count as hyperbolic it has to be larger in size than ε₂ in both, and no such range is 0.05 eV wide. Within that stretch it comes nearest at 5.57 eV, where ε is 1.5 + 5.3i across c and −1.3 + 5.2i along c."]}, "run_times": {"this_property": ["r²SCAN single point with independent-particle optics (6 atoms, 800 k-points, 79 bands, k·p interpolation between the k-points): 35 s on 4 vCPUs (AMD EPYC)."]}}